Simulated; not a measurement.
{"formula": "Ge4SeS3", "space_group": "P-1", "property": "a dopant's or impurity's charge states, levels and formation energy", "of": {"defect": "C on Se's site"}, "series": ["Guests on Se's site in Ge4SeS3 (P-1)", "C on Se's site in different crystals"], "results": {"r²SCAN+rVV10": {"method": {"name": "r²SCAN+rVV10 supercell at one k-point, searched from several starting structures in PBEsol, corrected for its size, and set against HSE06's band edges, with the energies of the states that are stable or nearly so from a larger supercell of 144 atoms at four k-points", "program": "VASP 6.6.1 for the supercells and the alignment of the band edges, and our DFT code for the host's permittivities, gap in HSE06 and competing phases, with our own scripts for the search, the relaxations and the size correction", "known_error": "As it's run here, against 16 measured levels of s and p elements on a site (12 in Si or Ge), this method was 0.09 eV off on average, or 7% of the gap (34% at worst), where guessing mid-gap is 31% off. That passed our mark. It gave no value for 2 more. The tests of the method as it's run here weren't blind: the calculation, and our rules for which values count, were refined after results on those cases had been seen, though nothing was fitted to them. Formation energies were checked only for 8 interstitial 3d metals in Si, and were 0.43 eV (16%) from measured ones on average, and mostly too low.", "formation_energies": "They are VASP's, all raised by 0.04 eV, which is our DFT code's difference from it on single points at a charge of −2, each with its own elements. That is because VASP's PAW files here are lighter."}, "values": {"host_band_gap_in_HSE06_eV": 1.62, "stable_charges": null, "transition_levels": [{"charges": "-1/-2", "above_valence_band_eV": null, "below_conduction_band_eV": null}], "formation_energy_with_fermi_level_at_valence_band_top_eV": {"-1": null, "-2": 4.23}, "formation_energy_with_fermi_level_in_mid_gap_eV": 2.61, "growth_for_these_energies": {"favours_the_defect": "most", "chemical_potentials_from_elements_at_0_K_eV": {"C": 0.0, "Se": -0.48}, "in_equilibrium_with": ["the phases into which the crystal would decompose, in its place", "elemental C", "elemental Ge", "solid GeSe from Alexandria"]}}, "bader_charges": {"method": "Bader's partition of r²SCAN+rVV10's density in our DFT code, on VASP's structures and spins, in units of e. They are usually much smaller than formal charges.", "by_the_cell's_charge": {"0": {"guest": -1.44, "atom_that_it_replaces": -0.68, "nearest_neighbours": [{"element": "Ge", "count": 4, "mean_charge": 0.87, "in_the_perfect_crystal": 0.8}]}, "−2": {"guest": -1.51, "atom_that_it_replaces": -0.68, "nearest_neighbours": [{"element": "Ge", "count": 4, "mean_charge": 0.79, "in_the_perfect_crystal": 0.8}]}}}, "second_code": {"method": "Our DFT code repeated the stable states in r²SCAN+rVV10 as single points on VASP's structures and spins, with its own PAW files and its own energies of the elements. It then searched each for a lower electronic state, with the spin free and the atoms held. The structures, the band edges, any change in a larger supercell and any hydrogen-like estimate are taken from the first calculation, so those aren't checked.", "formation_energy_from_the_elements_in_mid_gap": {"VASP_eV": 3.05, "dft_eV": 3.1, "difference_as_percent": 1.4}, "search_by_charge": {"0": "It found no state more than 0.05 eV lower.", "−2": "It found no state more than 0.05 eV lower."}}}, "HSE06": {"method": {"name": "HSE06 supercell at one k-point, with the atoms relaxed from where r²SCAN+rVV10 left them after a search in PBEsol, and corrected for its size, with r²SCAN+rVV10's changes of energy in a larger supercell of 144 atoms at four k-points", "program": "Our DFT code, after the semilocal runs in VASP 6.6.1, with our own scripts for the search, the relaxations and the size correction", "known_error": "As it's run here, against 18 measured levels of s and p elements on a site (13 in Si or Ge), this method was 0.08 eV off on average, or 9% of the gap (36% at worst), and mostly too high, where guessing mid-gap is 32% off. That passed our mark. The tests of the method as it's run here weren't blind: the calculation, and our rules for which values count, were refined after results on those cases had been seen, though nothing was fitted to them."}, "values": {"host_band_gap_eV": 1.64, "stable_charges": null, "transition_levels": [{"charges": "0/-2", "above_valence_band_eV": null, "below_conduction_band_eV": null}]}}, "DD-RSH-CAM": {"method": {"name": "DD-RSH-CAM supercell at one k-point, with the atoms relaxed from where r²SCAN+rVV10 left them after a search in PBEsol, and corrected for its size, with r²SCAN+rVV10's changes of energy in a larger supercell of 144 atoms at four k-points", "program": "Our DFT code, after the semilocal runs in VASP 6.6.1, with our own scripts for the search, the relaxations and the size correction", "known_error": "As it's run here, against 16 measured levels of s and p elements on a site (13 in Si or Ge), this method was 0.10 eV off on average, or 10% of the gap (42% at worst), and mostly too high, where guessing mid-gap is 31% off. That passed our mark. It gave no value for 2 more. The tests of the method as it's run here weren't blind: the calculation, and our rules for which values count, were refined after results on those cases had been seen, though nothing was fitted to them."}, "values": {"host_band_gap_eV": 1.57, "stable_charges": null, "transition_levels": [{"charges": "0/-2", "above_valence_band_eV": null, "below_conduction_band_eV": null}]}}}, "agreement": "No functional gave this defect settled charges or levels, so there are none to compare.", "formation_energy_from_the_elements_in_mid_gap": {"about": "The guest comes from its element at 0 K, and any atom that it replaces returns to its own, so no compound limits their chemical potentials. The Fermi level is in the middle of HSE06's gap, and each method has its own lowest charge there. The elements have r²SCAN's structures and magnetic orders in each method, but for weak moments and moves worth under 0.05 eV, and any change that r²SCAN found in a larger supercell is added in each. Unless it's noted otherwise, the r²SCAN and rev-vdW-DF2 values are VASP's, shifted by our DFT code's difference from it on single points in r²SCAN. The HSE06 value comes from the same code and supercells as its levels, with no dispersion forces. The rev-vdW-DF2 value comes from single points in VASP on r²SCAN's structures and spins, at each charge within 0.5 eV of the lowest in r²SCAN. HSE06's and rev-vdW-DF2's formation energies haven't been checked against measurements.", "r²SCAN+rVV10": {"program": "VASP, shifted towards our DFT code", "charge": -2, "energy_eV": 3.1}, "HSE06": {"no_value": "It isn't settled in this method."}, "rev-vdW-DF2": {"program": "VASP, shifted towards our DFT code", "charge": -2, "energy_eV": 3.17}, "agreement": {"on_the_sign": "they agree", "spread_eV": 0.07, "spread_as_percent_of_the_mean_size": 2}}, "explaining_quantities": {"about": "These are for the first supercell, and the charges that came out stable, except those whose energy is only an estimate. Each functional relaxes from the last one's structure, and stops once it's predicted to gain under 8 meV more (16 in r²SCAN, after its first step), so distances may be a few hundredths of an Å off its own minimum, or still the last one's. One k-point can split bonds that should be equal, by as much as 6% for a soft centre in a narrow gap, and so a splitting of that size doesn't show a real distortion. A guest's move off its site may be false too. Orbitals are Kohn–Sham ones at the supercell's one k-point, which misses the band edges, and count from that functional's own valence-band top with no correction for the cell's charge, so they aren't transition levels. The nearest atoms needn't all be bonded.", "host_band_edges_on_r²SCAN+rVV10's_structure_with_the_mean_potentials_aligned": {"r²SCAN+rVV10": {"valence_band_top_eV": 0.0, "conduction_band_bottom_eV": 1.24}, "HSE06": {"valence_band_top_eV": -0.19, "conduction_band_bottom_eV": 1.43}}, "host_static_permittivity_in_r²SCAN_principal_values": [16.8, 17.2, 20.9], "r²SCAN+rVV10": {"moments_and_shares": "within VASP's atomic spheres", "nearest_atoms_of_the_replaced_atom_Å": {"Ge": [2.54, 2.55, 2.57]}, "by_charge": {"0": {"is_settled": false, "nearest_atoms_Å": {"Ge": [1.96, 2.07, 2.08, 2.08]}, "guest_off_its_site_Å": 0.37, "largest_move_of_a_host_atom_Å": 1.73, "the_cell's_moment_μB": 0, "highest_filled_orbital": {"eV": -0.21, "percent_on_the_guest": 4}, "lowest_empty_orbital": {"eV": 0.34, "percent_on_the_guest": 5}}, "-2": {"is_settled": false, "nearest_atoms_Å": {"Ge": [2.04, 2.04, 2.06, 2.07]}, "guest_off_its_site_Å": 0.26, "largest_move_of_a_host_atom_Å": 1.57, "the_cell's_moment_μB": 0, "highest_filled_orbital": {"eV": 0.05, "percent_on_the_guest": 5}, "lowest_empty_orbital": {"eV": 1.33, "percent_on_the_guest": 0}}}}, "HSE06": {"moments_and_shares": "Hirshfeld's and Voronoi's, in our DFT code", "nearest_atoms_of_the_replaced_atom_Å": {"Ge": [2.54, 2.55, 2.56]}, "by_charge": {"0": {"is_settled": false, "nearest_atoms_Å": {"Ge": [1.95, 2.06, 2.08, 2.08]}, "guest_off_its_site_Å": 0.39, "largest_move_of_a_host_atom_Å": 1.74, "the_cell's_moment_μB": 0, "highest_filled_orbital": {"eV": -0.21, "percent_on_the_guest": 5}, "lowest_empty_orbital": {"eV": 0.74, "percent_on_the_guest": 5}}, "-2": {"is_settled": false, "nearest_atoms_Å": {"Ge": [2.03, 2.03, 2.06, 2.06]}, "guest_off_its_site_Å": 0.27, "largest_move_of_a_host_atom_Å": 1.56, "the_cell's_moment_μB": 0, "highest_filled_orbital": {"eV": 0.08, "percent_on_the_guest": 6}, "lowest_empty_orbital": {"eV": 1.75, "percent_on_the_guest": 0}}}}, "DD-RSH-CAM": {"moments_and_shares": "Hirshfeld's and Voronoi's, in our DFT code", "nearest_atoms_of_the_replaced_atom_Å": {"Ge": [2.54, 2.55, 2.57]}, "by_charge": {"0": {"is_settled": false, "nearest_atoms_Å": {"Ge": [1.95, 2.06, 2.08, 2.08]}, "guest_off_its_site_Å": 0.4, "largest_move_of_a_host_atom_Å": 1.73, "the_cell's_moment_μB": 0, "highest_filled_orbital": {"eV": -0.2, "percent_on_the_guest": 5}, "lowest_empty_orbital": {"eV": 0.79, "percent_on_the_guest": 5}}, "-2": {"is_settled": false, "nearest_atoms_Å": {"Ge": [2.03, 2.04, 2.07, 2.07]}, "guest_off_its_site_Å": 0.27, "largest_move_of_a_host_atom_Å": 1.57, "the_cell's_moment_μB": 0, "highest_filled_orbital": {"eV": 0.09, "percent_on_the_guest": 6}, "lowest_empty_orbital": {"eV": 1.7, "percent_on_the_guest": 0}}}}}, "structure": {"host": {"relaxed_in": "r²SCAN+rVV10", "relaxed_by": "our DFT code", "cell": {"a": 5.773, "b": 5.773, "c": 11.269, "alpha": 101.96, "beta": 101.63, "gamma": 101.46}, "sites": [["Ge", "2i", 0.1141, 0.2519, 0.1172], ["Ge", "2i", 0.2436, 0.6238, 0.6297], ["Ge", "2i", 0.2426, 0.8629, 0.371], ["Ge", "2i", 0.3783, 0.2491, 0.8775], ["Se", "2i", 0.299, 0.2985, 0.3499], ["S", "2i", 0.1939, 0.2135, 0.657], ["S", "2i", 0.2077, 0.6946, 0.1495], ["S", "2i", 0.2966, 0.8087, 0.8512]], "starting_structure": "an ordered model of a disordered alloy, made by putting other elements into a structure from the Materials Project or the Crystallography Open Database and relaxing it with the learned potential PET-OMat"}, "defect_in_r²SCAN+rVV10": {"supercell_vectors_Å": [[2.353, -11.303, 0.0], [-11.546, -0.059, -0.001], [-3.515, 2.827, -10.665]], "the_16_nearest_atoms_from_the_guest_by_charge_Å": {"0, not settled": [["Ge", -1.01, 0.78, 1.49], ["Ge", -0.54, 0.42, -1.96], ["Ge", 2.0, 0.49, 0.31], ["Ge", -0.03, -2.06, 0.3], ["S", 2.69, 0.14, -2.08], ["S", 0.43, -2.68, -2.08], ["S", -1.46, -1.1, 3.01], ["S", -2.99, 0.16, -1.9], ["S", -0.81, 2.87, -1.94], ["Se", 0.78, 1.66, 3.06], ["S", -2.43, -2.62, -0.02], ["S", 2.03, 2.98, -0.01], ["Ge", -1.49, 3.33, 0.26], ["Ge", -3.56, 0.77, 0.28], ["Ge", 1.99, -1.5, 2.94], ["S", 3.33, -2.66, -0.02]], "-2, not settled": [["Ge", -0.48, 0.36, -1.95], ["Ge", -1.02, 0.82, 1.57], ["Ge", 0.02, -2.04, 0.29], ["Ge", 2.0, 0.43, 0.28], ["S", 2.68, 0.12, -2.14], ["S", 0.44, -2.7, -2.13], ["Ge", -1.25, 3.31, 0.2], ["Ge", -3.53, 0.53, 0.21], ["S", -0.72, 2.85, -2.07], ["S", -2.42, -2.66, -0.03], ["S", -2.97, 0.1, -2.06], ["S", 2.1, 2.96, -0.05], ["S", -1.35, -1.31, 3.1], ["Se", 1.08, 1.6, 3.07], ["Ge", 2.03, -1.55, 2.95], ["S", 3.35, -2.7, -0.08]]}}}, "notes": {"on all the methods": ["Charges from +2 to −2 were calculated, in a supercell of 64 atoms whose images lie 11.5 Å apart. There, at one mean-value k-point, away from Γ, VASP relaxed 92 defect structures with PBEsol, and then, with r²SCAN+rVV10, the best at each charge that the defect held. A relaxation stops, often at its first step in the second functional, once it is predicted to gain under 4 meV more in the first or 8 meV in the second (16 after its first step), and that gain is counted. One that runs out of steps may have up to 50 meV left. The size correction (after Kumagai and Oba) uses a static permittivity of 17 to 21 by axis. Of the structures in PBEsol, 48 began from random distortions, at charges of +1, 0, −1 and −2, and six of these came to no usable end. Where PBEsol left other forms near the best there, the lowest few were relaxed in r²SCAN+rVV10 too. Last, two in PBEsol began from the best structure of a nearby charge. That stage found no clearly lower state that is counted.", "Only the nearest neighbours are listed, so longer bonds may be left out.", "Every value leaves out spin–orbit coupling, which in r²SCAN+rVV10 hardly changes the host's gap.", "The host was relaxed with its symmetry kept. On a coarser k-mesh that both codes took, VASP's gap with the supercell's PAW files differs from our DFT code's in HSE06 by +0.005 eV (+0.3%), and in DD-RSH-CAM by +0.045 eV (+2.9%). The conduction-band bottom is set by our DFT code's gap, so depths below it from VASP's cells would change by as much against VASP's own.", "DD-RSH-CAM's share of exact exchange comes from the electronic permittivity in r²SCAN, and wasn't made self-consistent. Fitted to the screening in the random-phase approximation on r²SCAN's bands, its inverse range is 1.26 Å⁻¹.", "The search can still miss a lower structure. In 91 settled defects of a random sample, twelve further random starting structures at each charge that they held lowered the least energy at some Fermi level by over 0.1 eV in 11, in r²SCAN's first supercell. The median of those falls was 0.4 eV (17% of the gap), and the largest 1.9 eV. Counting unstable charges too, 27 of 424 states fell by over 0.1 eV. This record's values include no such further random structures.", "To scale any error here, 0.1 eV is 6.2% of this crystal's gap in HSE06. The tests and other runs of ours that the methods' notes cite mostly used earlier builds of the programs."], "on r²SCAN+rVV10": ["Aligned by the mean electrostatic potential, HSE06's valence-band top lies 0.19 eV below r²SCAN+rVV10's, and its conduction-band bottom 0.19 eV above r²SCAN+rVV10's, whose gap is 1.24 eV with the supercell's settings. Unless it is said below, a deep level stays put while those edges move, so its depth changes by that edge's shift.", "With r²SCAN+rVV10, VASP also relaxed the states that are stable or nearly so in a larger supercell, of 144 atoms whose images lie 15.3 Å apart, and corrected them likewise. That changed their energies by +0.17 eV at 0 and +0.01 eV at −2. In that cell they and the perfect crystal were last relaxed with four k-points in place of one, which by itself changed their energies by up to 0.03 eV. The results include those changes, while the structures are the first cell's. Any other charge takes the change of the nearest one that was repeated. Counting from the valence-band top, the first cell alone gave (0/−2) unsettled at 0.52 eV.", "The level (−1/−2) isn't settled: at a charge of −1, the search for a trapped hole found, as its lowest, one that has at most a quarter of its orbital on any one atom, and whose depth this method can't give. Such a carrier can still be a small polaron that one atom shares with its neighbours. By r²SCAN or r²SCAN+rVV10, with the self-interaction taken out, most that we examined had over two thirds of their orbital on seven atoms.", "At a charge of −2, it has 4 Ge at 2.04 to 2.07 Å, where Se had 3 Ge at 2.55 Å, and lies 0.3 Å off the site, and one Ge atom has moved 1.6 Å towards the defect's site. At a charge of 0, it has 4 Ge at 1.96 to 2.08 Å, where Se had 3 Ge at 2.55 Å, and lies 0.4 Å off the site, and one Ge atom has moved 1.7 Å towards the defect's site.", "At a charge of +2 it or the atoms near it can rearrange, but the best such structure that was found misses being stable by 0.75 eV where it comes nearest: it has 1 S at 1.68 Å and 2 Ge at 1.96 to 2.02 Å, where Se had 3 Ge at 2.55 Å (of which 1 Ge is now 4.31 Å away), and lies 1.8 Å off the site, and 3 Ge atoms have moved 0.7 to 0.9 Å off their sites.", "These energies put the crystal 27 meV per atom above its competing phases of other formulas, which is within the functional's error, so it is taken as level with them, which narrows the chemical potentials' range or fixes them.", "These further numbers aren't settled. A state at a charge of −1 isn't counted, since a carrier might trap itself more deeply. If it is counted, then by r²SCAN+rVV10's own states, at +2, +1, 0, −1 and −2, (0/−1) lies 0.40 eV above the valence-band top, and (−1/−2) lies 0.47 eV above the valence-band top. At a charge of −1 the search for a trapped hole found one that is bound by 0.54 eV, but only 18% of it lies on its leading atom. The distortion that traps the hole costs 0.31 eV, so that its light would peak at 0.77 eV.", "Whether a charge more positive than −1 is stable isn't known, since that turns on an energy that this method can't give.", "These numbers aren't settled, and are only for information. The charges that came out stable are 0 and −2. With the Fermi level at the valence-band top, the formation energy came out at 4.11 eV at a charge of +2, 3.76 eV at +1, 3.35 eV at 0 and 4.06 eV or less at −1. A bound isn't a run's energy, but that of the next charge with a weakly bound carrier added. Counted from the valence-band top, the runs put the level (0/−2) at 0.44 eV.", "The chemical potentials rest on energies at 0 K in r²SCAN+rVV10, by our DFT code, of the elements, the host and any competing phases, each relaxed within its symmetry and searched for lower magnetic states in small cells. Those phases were picked from lists of known and predicted crystals by earlier calculations and learned potentials' estimates, so one may have been missed. Unmeasured cells that seem to be only the host with a little of the guest weren't counted."], "on HSE06": ["Our DFT code then relaxed the perfect cell and five of the defect's structures in HSE06, on the same lattice but without dispersion forces. The perfect cell's atoms moved by up to 0.02 Å, which gained 0.02 eV, and the defect's structures were given the same moves beforehand. The valence-band top and the gap of 1.64 eV are HSE06's by our DFT code for the crystal's own cell, whose atoms were relaxed likewise, but on a k-mesh and with its symmetry kept. That widened the gap by 0.02 eV.", "At each structure's end our DFT code searched for a lower electronic state, with the net spin free. The atoms were held in that search, so it can miss a state that is lower only once they have moved. For the states that count it found none more than 0.03 eV lower.", "With r²SCAN+rVV10, VASP also relaxed the states that are stable or nearly so in a larger supercell, of 144 atoms whose images lie 15.3 Å apart, and corrected them likewise. That changed their energies by +0.17 eV at 0 and +0.01 eV at −2. In that cell they and the perfect crystal were last relaxed with four k-points in place of one, which by itself changed their energies by up to 0.03 eV. HSE06 wasn't run in that cell, and its energies at those charges are given the same changes. Any other charge takes the change of the nearest one that was repeated.", "As the Fermi level rises through the gap, the defect's charge seems to go from 0 to −2. (0/−2) isn't settled: at a charge of −1, the search for a trapped hole found, as its lowest, one that has at most a quarter of its orbital on any one atom, and whose depth this method can't give. Such a carrier can still be a small polaron that one atom shares with its neighbours. By r²SCAN or r²SCAN+rVV10, with the self-interaction taken out, most that we examined had over two thirds of their orbital on seven atoms. Whatever that state's energy, the charges 0 and −2 cross 0.48 eV above the valence-band top and 1.16 eV below the conduction-band bottom. The charge of 0 may not be stable at all, since the state at a charge of −1 may lie lower. No positive state was found to be stable in the gap (though the crossing (+1/0) lies only 0.12 eV inside the valence band).", "Counting from the valence-band top, the study from r²SCAN+rVV10's energies, in HSE06's gap of 1.62 eV on r²SCAN's structure, has (0/−2) unsettled at 0.44 eV. Not all of that study's levels are settled.", "At a charge of −2, it has 4 Ge at 2.03 to 2.06 Å, where Se had 3 Ge at 2.54 Å, and lies 0.3 Å off the site, and one Ge atom has moved 1.6 Å towards the defect's site. At a charge of 0, it has 4 Ge at 1.95 to 2.08 Å, where Se had 3 Ge at 2.54 Å, and lies 0.4 Å off the site, and one Ge atom has moved 1.7 Å towards the defect's site.", "At a charge of +2 it can rearrange, but the best such structure that was found misses being stable by 0.57 eV where it comes nearest: it has 1 S at 1.68 Å and 2 Ge at 1.95 to 2.02 Å, where Se had 3 Ge at 2.54 Å (of which 1 Ge is now 4.31 Å away), and lies 1.8 Å off the site, and 3 Ge atoms have moved 0.7 to 0.9 Å off their sites.", "The defect's own relaxation in HSE06 gained 0.03 eV at +2, 0.04 eV at +1, 0.03 eV at 0 and 0.02 eV at −2.", "These further numbers aren't settled. A state at a charge of −1 isn't counted, since a carrier is held only weakly or loosely, and a distortion that wasn't calculated might trap it. If it is counted, then by HSE06's own states, at +2, +1, 0, −1 and −2, (0/−1) lies 0.47 eV above the valence-band top, and (−1/−2) lies 0.49 eV above the valence-band top."], "on DD-RSH-CAM": ["Our DFT code then relaxed the perfect cell and five of the defect's structures in DD-RSH-CAM, on the same lattice but without dispersion forces. The perfect cell's atoms moved by up to 0.01 Å, which gained 0.01 eV, and the defect's structures were given the same moves beforehand. The valence-band top and the gap of 1.57 eV are DD-RSH-CAM's by our DFT code for the crystal's own cell, whose atoms were relaxed likewise, but on a k-mesh and with its symmetry kept. That widened the gap by 0.01 eV. DD-RSH-CAM's share of exact exchange falls from 100% at short range to 9% at long range, which is the inverse of the crystal's electronic permittivity, and is half way between at 0.4 Å.", "At each structure's end our DFT code searched for a lower electronic state, with the net spin free. The atoms were held in that search, so it can miss a state that is lower only once they have moved. For the states that count it found none more than 0.03 eV lower.", "With r²SCAN+rVV10, VASP also relaxed the states that are stable or nearly so in a larger supercell, of 144 atoms whose images lie 15.3 Å apart, and corrected them likewise. That changed their energies by +0.17 eV at 0 and +0.01 eV at −2. In that cell they and the perfect crystal were last relaxed with four k-points in place of one, which by itself changed their energies by up to 0.03 eV. DD-RSH-CAM wasn't run in that cell, and its energies at those charges are given the same changes. Any other charge takes the change of the nearest one that was repeated.", "As the Fermi level rises through the gap, the defect's charge seems to go from 0 to −2. (0/−2) isn't settled: at a charge of −1, the search for a trapped hole found, as its lowest, one that has at most a quarter of its orbital on any one atom, and whose depth this method can't give. Such a carrier can still be a small polaron that one atom shares with its neighbours. By r²SCAN or r²SCAN+rVV10, with the self-interaction taken out, most that we examined had over two thirds of their orbital on seven atoms. Whatever that state's energy, the charges 0 and −2 cross 0.52 eV above the valence-band top and 1.06 eV below the conduction-band bottom. The charge of 0 may not be stable at all, since the state at a charge of −1 may lie lower. No positive state was found to be stable in the gap (though the crossing (+1/0) lies only 0.06 eV inside the valence band).", "Counting from the valence-band top, the study from r²SCAN+rVV10's energies, in HSE06's gap of 1.6 eV, has (0/−2) unsettled at 0.44 eV. Not all of that study's levels are settled.", "At a charge of −2, it has 4 Ge at 2.03 to 2.07 Å, where Se had 3 Ge at 2.55 Å, and lies 0.3 Å off the site, and one Ge atom has moved 1.6 Å towards the defect's site. At a charge of 0, it has 4 Ge at 1.95 to 2.08 Å, where Se had 3 Ge at 2.55 Å, and lies 0.4 Å off the site, and one Ge atom has moved 1.7 Å towards the defect's site.", "At a charge of +2 it can rearrange, but the best such structure that was found misses being stable by 0.57 eV where it comes nearest: it has 1 S at 1.68 Å and 2 Ge at 1.95 to 2.02 Å, where Se had 3 Ge at 2.55 Å (of which 1 Ge is now 4.30 Å away), and lies 1.8 Å off the site, and 3 Ge atoms have moved 0.7 to 0.9 Å off their sites.", "The defect's own relaxation in DD-RSH-CAM gained 0.02 eV at +2, 0.03 eV at +1, 0.02 eV at 0 and 0.02 eV at −2.", "These further numbers aren't settled. A state at a charge of −1 isn't counted, since a carrier is held only weakly or loosely, and a distortion that wasn't calculated might trap it. If it is counted, then by DD-RSH-CAM's own states, at +2, +1, 0, −1 and −2, (0/−1) lies 0.50 eV above the valence-band top, and (−1/−2) lies 0.53 eV above the valence-band top."]}, "run_times": ["HSE06 single point, with a search for lower states, in our DFT code (64 atoms): 303 s on 8 vCPUs (AMD EPYC).", "HSE06 relaxation, with a search for lower states, in our DFT code, 6 runs (64 atoms): 402 to 1,794 s each on 8 vCPUs (AMD EPYC, Intel Xeon).", "HSE06 band edges of the host in our DFT code, 2 runs (16 atoms): 74 to 84 s each on 16 vCPUs (Intel Xeon).", "HSE06 relaxation of the host's own cell in our DFT code (16 atoms): 64 s on 8 vCPUs (Intel Xeon).", "DD-RSH-CAM single point, with a search for lower states, in our DFT code (64 atoms): 685 s on 8 vCPUs (Intel Xeon).", "DD-RSH-CAM relaxation, with a search for lower states, in our DFT code, 6 runs (64 atoms): 283 to 3,378 s each on 8 vCPUs (AMD EPYC, Intel Xeon).", "DD-RSH-CAM band edges of the host in our DFT code, 2 runs (16 atoms): 119 to 123 s each on 16 vCPUs (Intel Xeon).", "DD-RSH-CAM relaxation of the host's own cell in our DFT code (16 atoms): 215 s on 8 vCPUs (Intel Xeon).", "HSE06 single point of a reference in our DFT code, 2 runs (3 to 4 atoms): 16 to 19 s each on 8 vCPUs (AMD EPYC).", "r²SCAN+rVV10 single point, with a search for lower states, in our DFT code, 3 runs (64 atoms): 105 to 231 s each on 8 vCPUs (Intel Xeon).", "r²SCAN+rVV10 single point of a reference in our DFT code, 2 runs (3 to 4 atoms): 3 to 10 s each on 8 vCPUs (AMD EPYC, Intel Xeon)."]}